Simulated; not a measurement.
{"formula": "BiAl(BO3)2", "space_group": "C2", "property": "spontaneous polarisation and its reversal", "method": {"name": "r²SCAN, by the Berry phase along a path from a relaxed non-polar structure, at 0 K", "program": "The DFT code, with our own scripts for that structure, the path, the branch and the barrier", "known_error": "The error of these figures isn't known, since our tests against measurement counted no such run."}, "notes": ["Of six far references that were found, DFT was given only the one that a learned potential, PET-OMat, chose after relaxing each itself. No value here is the potential's.", "References were sought only in the crystal's primitive cell. An antipolar order that needs a larger cell wasn't tried, and could lie far lower, even below the crystal.", "The search can miss a real ferroelectric, as in our tests it did NaNO₂, which reverses by turning its groups.", "Where a cation has a lone pair, as Pb, Bi and Sn can, r²SCAN can greatly overstate the polar distortion, as it did in PbTiO₃ and Sn₂P₂S₆.", "The values leave out spin–orbit coupling.", "The remaining notes are on the crystal's structure and ground state.", "With spin–orbit coupling a gap in r²SCAN is usually too narrow, so it needn't be nearer the real one than the gap without."], "caution": "Some of these results are doubtful; see the notes after them.", "structure": {"cell": {"a": 7.521, "b": 5.416, "c": 6.883, "beta": 105.89}, "sites": [["Bi", "2a", 0, 0, 0], ["Al", "2b", 0, 0.7325, 0.5], ["B", "4c", 0.2474, 0.5785, 0.2807], ["O", "4c", 0.1011, 0.9245, 0.7102], ["O", "4c", 0.1571, 0.5525, 0.4228], ["O", "4c", 0.2059, 0.7332, 0.1169]], "relaxed_in": "r²SCAN", "starting_structure": "a calculated one, made by putting other elements into a structure from the Materials Project or the Crystallography Open Database and relaxing it with the learned potential PET-OMat"}, "values": {"spontaneous_polarisation_μC_per_cm2": null, "switching_barrier_upper_bound_meV_per_atom": null, "polar_well_depth_upper_bound_meV_per_atom": null, "ideal_switching_field_upper_bound_MV_per_cm": null}, "ground_state": {"method": "r²SCAN", "program": "dft", "energy_above_hull_meV_per_atom": 26, "magnetic_order": "none"}, "notes_on_the_results": {"notes": ["This run failed a check, so its figures are only in these notes, as calculated, and aren't given as values. The route that was found is so long and so high that it says little of the crystal's own polarisation.", "The polarisation came out as 0.7 μC/cm², along +b. The polarisation is the change from the reference, a non-polar structure halfway to the reversed crystal, on the one branch that the Berry phase follows over 10 points of a path from there to the crystal, which are interpolated and not relaxed. It is the charge that this route carries, and one that moves other atoms, or turns whole molecules, can give another size or the opposite sign.", "Relaxed with its symmetry held, the reference has space group C2/m, and came out 147 meV per atom above the crystal.", "With its own axes and origin, it has a = 7.25 Å, b = 5.161 Å, c = 6.394 Å and beta = 121.1°, with Bi at 2a (0, 0, 0), Al at 2d (0, 0.5, 0.5), B at 4i (0.1986, 0, 0.6844), O at 4i (0.2804, 0, 0.5422) and O at 8j (0.1494, 0.231, 0.7593).", "From the reference to the crystal, the crystal's sites move along the polarisation by Bi −0.38, Al +0.88, B +0.05, O1 +0.46, O2 −0.10 and O3 −0.37 Å, measured from the mean of the O atoms. The largest shift in any direction is 1.24 Å, of O.", "Barrier to reversal: at most 169 meV per atom, at 63% of the way from the crystal to the reference. The points between the two are interpolated and not relaxed, so the hump may be far smaller or absent on a better path, and another route could be easier. Without the hump, the barrier would be the reference's own height.", "No switching field is given, since the polarisation is under 1 μC/cm².", "The path has a gap at every point that was calculated, and the reference's is 2.32 eV.", "The search found only far references, which take a large shear, or a shift of over 1.2 Å for some atom or 0.56 Å as a root mean square. A real crystal may well not switch by so long a route.", "The remaining notes are on the crystal's structure and ground state.", "Without spin–orbit coupling, a wide gap in r²SCAN of an oxide of Bi is typically within about 10% of the measured edge of absorption."]}, "run_times": {"this_property": ["The learned potential PET-OMat, screening of polarisation-switching paths (10 atoms, 6 paths): 26 s on 4 vCPUs (AMD EPYC).", "r²SCAN relaxation, 2 runs (10 atoms): 8 s (100 k-points, 2 steps) and 22 s (75 k-points, 13 steps) on 4 vCPUs (AMD EPYC).", "r²SCAN single point (10 atoms, 384 k-points): 10 s on 4 vCPUs (AMD EPYC).", "r²SCAN single point with band energies, 3 runs (10 atoms, 100 k-points): from 5 s (bands at 27 k-points) to 13 s (bands at 170 k-points) on 4 vCPUs (AMD EPYC), summing to 23 s.", "r²SCAN single point with Berry-phase polarisation, 10 runs (10 atoms, 384 k-points): 12 to 22 s each on 4 vCPUs (AMD EPYC), summing to 3.0 min.", "Together these used 18 vCPU-minutes."]}}